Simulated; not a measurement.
{"formula": "Hf3Ru2Zn", "space_group": "P4/mmm", "property": "orbital make-up of the electronic states", "method": {"name": "r²SCAN, with Löwdin's projections of the states", "program": "our DFT code", "known_error": "In our tests on 61 crystals, our DFT code and VASP agreed within 0.05 eV on a centre and 1 point on a share nine times in ten, but another choice of orbitals often changes a share by 10 to 60% of itself, and typically moves a centre by 0.1 eV, or by 0.3 for an early metal's d and 0.7 for a metal's p."}, "notes": ["Our DFT code projects the states on free atoms' orbitals, made orthogonal by Löwdin's method, and our own script averages over energy, so counts and shares are approximate.", "A shell's centre is the mean energy of the middle 80% of its filled states, over all its element's atoms, and its marks are the means around their 10% and 90% points. Its count includes its share of the bonds, so a formally empty shell has one too.", "In our tests against measurement (in arXiv:1505.05245 and arXiv:2007.11150), r²SCAN put the d states of Zn and Cd 1.6 to 3.2 eV too high.", "Energies are from the Fermi level, and states are counted down to −12 eV, or −17 for Hf 5d and Zn 3d. A shell may have gaps between its marks, so its centre is a mean and needn't be a level. Weight in a distant band can pull a mark far out, and the centre too.", "Densities of states are of both spins, and are converged to about 5%, except beside narrow peaks and in dips. Those at the Fermi level are averaged over about 0.1 eV, so beside a steep edge they take in its tail.", "The rest of the states lies in shells that aren't named, such as most elements' outer s, or in no orbital, as between the atoms. Most metals' empty p shells aren't projected on, so their neighbours' counts and shares take in part of that weight.", "These states are calculated without spin–orbit coupling, which would split Hf 5d."], "structure": {"cell": {"a": 3.241, "c": 9.787}, "sites": [["Hf", "1a", 0, 0, 0], ["Hf", "2g", 0, 0, 0.3283], ["Ru", "2h", 0.5, 0.5, 0.1661], ["Zn", "1d", 0.5, 0.5, 0.5]], "relaxed_in": "r²SCAN", "starting_structure": "a calculated one, made by putting other elements into a structure from the Materials Project or the Crystallography Open Database and relaxing it with the learned potential PET-OMat"}, "values": {"filled_shells": {"Hf 5d": {"electrons_per_atom": 3.1, "centre_eV": -2.77, "lower_mark_eV": -5.0, "upper_mark_eV": -0.7}, "Ru 4d": {"electrons_per_atom": 7.3, "centre_eV": -2.98, "lower_mark_eV": -4.5, "upper_mark_eV": -1.7}, "Zn 3d": {"electrons_per_atom": 9.9, "centre_eV": -7.55, "lower_mark_eV": -7.7, "upper_mark_eV": -7.4}}, "states_at_the_fermi_level_per_eV_per_atom": 0.14, "mean_states_per_eV_per_atom_in_ranges_from_the_fermi_level": {"−1.5 to 0 eV": 0.47, "−0.3 to 0 eV": 0.19, "0 to 0.3 eV": 0.23, "0 to 1.5 eV": 0.79}, "shares_at_the_fermi_level_percent": {"Hf 5d": 52, "Ru 4d": 20, "Zn 3d": 1, "the rest": 27}, "states_at_the_fermi_level_per_eV_per_atom_of_its_element": {"Hf 5d": 0.15, "Ru 4d": 0.085, "Zn 3d": 0.004}}, "ground_state": {"method": "r²SCAN", "program": "our DFT code", "energy_above_hull_meV_per_atom": 13, "magnetic_order": "none"}, "notes_on_the_results": {"notes": ["Within 1.5 eV of the Fermi level the density of states, per eV and atom and averaged over about 0.1 eV, is highest (1.22) at +1.25 eV. Within 1.5 eV of the Fermi level it is lowest (0.10) at −0.05 eV."]}, "run_times": {"this_property": ["Our DFT code, r²SCAN single point with density of states (6 atoms, 484 k-points, 2,800-point k-mesh for the density of states): 41 s on 4 vCPUs (AMD EPYC)."]}}